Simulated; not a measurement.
{"series": "Ta adatoms on faces of Pt", "what_changes": "the face", "about": "These values are gathered from the members' own records, and the series may have further members that aren't given here. A pair of members is compared in the methods that have both. The methods disagree on it if two put it in opposite orders, each by more than any stated margin, and it's otherwise too close to tell if one is within that margin. Signs are counted likewise. A percentage is null where the mean size is within the margin. Agreement between methods doesn't show that they're right.", "quantities": [{"quantity": "barrier for hopping, in the easiest direction, in eV", "methods_and_checks": ["Plane-wave PAW in the DFT code. Sites and paths were searched on a learned potential that was corrected to each member's first method, and were converged in every semilocal one, while any hybrid's values are single points. A barrier for hopping is the highest saddle on the lowest route that was found from the adatom's lowest site to a copy of it, less that site's energy. On flat faces, mostly of metals, r²SCAN+rVV10's barriers have a median error of 26% against 87 measurements, which misses our mark of 20%."], "members": [{"member": "Pt(100)", "note": "Its own record lists a doubt, and the adatom is only metastable on the surface. A rearranged structure has an adsorption energy of -10.73 eV in r²SCAN+rVV10.", "r²SCAN+rVV10": 2.212, "PBEsol": 2.087, "RPBE": 2.017}, {"member": "Pt(111)", "note": "Its own record lists a doubt.", "r²SCAN+rVV10": 0.246, "PBEsol": 0.258, "RPBE": 0.226}], "agreement": {"margin": 0.02, "all methods": {"on_each_member's_sign": {"agree": 2, "disagree": 0}, "on_each_pair's_order": {"agree": 1, "disagree": 0}}, "PBEsol against r²SCAN+rVV10": {"on_each_member's_sign": {"agree": 2, "disagree": 0}, "on_each_pair's_order": {"agree": 1, "disagree": 0}, "mean_difference": -0.0565, "mean_absolute_difference_as_percent_of_the_mean_size": 5.6, "mean_absolute_difference_in_changes_between_members_as_percent_of_their_mean_size": 7.0}, "RPBE against r²SCAN+rVV10": {"on_each_member's_sign": {"agree": 2, "disagree": 0}, "on_each_pair's_order": {"agree": 1, "disagree": 0}, "mean_difference": -0.108, "mean_absolute_difference_as_percent_of_the_mean_size": 8.7, "mean_absolute_difference_in_changes_between_members_as_percent_of_their_mean_size": 8.9}}}, {"quantity": "adsorption energy, in eV", "methods_and_checks": ["Plane-wave PAW in the DFT code. Sites and paths were searched on a learned potential that was corrected to each member's first method, and were converged in every semilocal one, while any hybrid's values are single points. An adsorption energy is from the clean slab and the free atom, and is negative where the atom binds. Against 26 measured adsorption energies of metal atoms, nearly all on metals, r²SCAN+rVV10's median error is 26% (0.53 eV; always guessing the measured median gives 15%), and it binds too strongly in 21. That misses our mark of 10%."], "members": [{"member": "Pt(100)", "note": "Its own record lists a doubt, and the adatom is only metastable on the surface. A rearranged structure has an adsorption energy of -10.73 eV in r²SCAN+rVV10.", "r²SCAN+rVV10": -9.808, "PBEsol": -10.207, "RPBE": -8.714}, {"member": "Pt(111)", "note": "Its own record lists a doubt.", "r²SCAN+rVV10": -8.315, "PBEsol": -8.718, "RPBE": -7.456}], "agreement": {"margin": 0.02, "all methods": {"on_each_member's_sign": {"agree": 2, "disagree": 0}, "on_each_pair's_order": {"agree": 1, "disagree": 0}}, "PBEsol against r²SCAN+rVV10": {"on_each_member's_sign": {"agree": 2, "disagree": 0}, "on_each_pair's_order": {"agree": 1, "disagree": 0}, "mean_difference": -0.401, "mean_absolute_difference_as_percent_of_the_mean_size": 4.4, "mean_absolute_difference_in_changes_between_members_as_percent_of_their_mean_size": 0.3}, "RPBE against r²SCAN+rVV10": {"on_each_member's_sign": {"agree": 2, "disagree": 0}, "on_each_pair's_order": {"agree": 1, "disagree": 0}, "mean_difference": 0.976, "mean_absolute_difference_as_percent_of_the_mean_size": 10.8, "mean_absolute_difference_in_changes_between_members_as_percent_of_their_mean_size": 15.7}}}]}